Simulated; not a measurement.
{"formula": "Fr2TlScCl6", "space_group": "Fm-3m", "property": "band gap", "method": {"name": "HSE06, without phonons or spin–orbit coupling, but for the values that name the coupling", "program": "dft"}, "notes": ["The change that spin–orbit coupling makes to the gap is from HSE06 made self-consistent with it.", "In our tests on five halides of Tl or Pb, HSE06's gap with the coupling was 0.4 to 1.0 eV narrower than the measured one.", "The remaining notes are on the crystal's structure and ground state.", "Nearly all the compounds of Fr from which the hull is built are copies of like elements' compounds, so a missing competing phase is likelier than usual."], "values": {"band_gap_eV": 4.56, "gap_type": "direct", "valence_top_at": "L", "conduction_bottom_at": "L", "least_direct_gap_eV": 4.56, "band_gap_with_spin_orbit_eV": 4.44, "least_direct_gap_with_spin_orbit_eV": 4.44}, "structure": {"cell": {"a": 10.986}, "sites": [["Fr", "8c", 0.25, 0.25, 0.25], ["Tl", "4a", 0, 0, 0], ["Sc", "4b", 0.5, 0.5, 0.5], ["Cl", "24e", 0.2743, 0, 0]], "relaxed_in": "r²SCAN+rVV10", "starting_structure": "a guess, made by putting other elements into another crystal's structure, with its cell estimated from like compounds, by learned potentials and a fit to DFT's volumes"}, "ground_state": {"method": "r²SCAN+rVV10", "program": "dft", "energy_above_hull_meV_per_atom": 8, "band_gap_eV": 3.68, "band_gap_with_spin_orbit_eV": 3.62, "magnetic_order": "none"}, "notes_on_the_results": {"on_the_method": {"known_error": "In our tests on ten ionic halides to which it gave 4 to 6 eV, HSE06 was 1.1 to 2.6 eV narrower than the measured band gap."}}, "run_times": {"this_property": ["HSE06 single point with band energies, 2 runs (10 atoms, 16 k-points): 6 s (bands at 1 k-point) and 10 s (bands at 2 k-points) on 16 vCPUs.", "HSE06+SOC single point with band energies (10 atoms, 16 k-points, bands at 1 k-point): 1.9 min on 32 vCPUs (AMD EPYC).", "Together these used 63 vCPU-minutes."]}}